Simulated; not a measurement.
{"formula": "Sc2Ni2Sn", "space_group": "P4/mbm", "property": "Raman spectrum", "method": {"name": "harmonic modes at Γ, from force constants by perturbation theory in r²SCAN", "program": "The DFT code, with our own scripts for the modes and their symmetries", "known_error": "In our tests on 8 metals, half of 23 measured Raman lines were met within 2.1%, but three were 13 to 15% off."}, "notes": ["The lines' areas aren't calculated.", "The k-points can move a metal's low modes far: in our tests a denser mesh raised one by half in one metal, and made a large imaginary one real in another.", "The values leave out spin–orbit coupling."], "caution": "Some of these results are doubtful; see the notes after them.", "structure": {"cell": {"a": 7.08, "c": 3.356}, "sites": [["Sc", "4g", 0.1693, 0.6693, 0], ["Ni", "4h", 0.3762, 0.8762, 0.5], ["Sn", "2b", 0, 0, 0.5]], "relaxed_in": "r²SCAN", "starting_structure": "a measured one from the Crystallography Open Database"}, "values": {"lines_allowed_by_symmetry": 8, "strongest_line_cm-1": null, "strongest_line_percent_of_area": null, "strongest_line_efficiency_1e-9_per_cm_per_sr": null, "total_efficiency_1e-9_per_cm_per_sr": null, "lines": [{"frequency_cm-1": 112, "symmetry": "B1g", "kinetic_energy_and_motion": "Ni 87%"}, {"frequency_cm-1": 132, "symmetry": "A1g", "kinetic_energy_and_motion": "Sc 53%, Ni 47%"}, {"frequency_cm-1": 139, "symmetry": "Eg", "kinetic_energy_and_motion": "Ni 77%, Sc 23%"}, {"frequency_cm-1": 186, "symmetry": "B1g", "kinetic_energy_and_motion": "Sc 87%"}, {"frequency_cm-1": 189, "symmetry": "B2g", "kinetic_energy_and_motion": "Ni 74%, Sc 26%"}, {"frequency_cm-1": 189, "symmetry": "Eg", "kinetic_energy_and_motion": "Sc 77%, Ni 23%"}, {"frequency_cm-1": 232, "symmetry": "A1g", "kinetic_energy_and_motion": "Ni 53%, Sc 47%"}, {"frequency_cm-1": 233, "symmetry": "B2g", "kinetic_energy_and_motion": "Sc 74%, Ni 26%"}], "optical_modes_by_where_symmetry_allows_them": {"Raman": "2A1g + 2B1g + 2B2g + 2Eg", "infrared": "2A2u + 5Eu", "neither Raman nor infrared": "A1u + 2A2g + 2B1u"}}, "ground_state": {"method": "r²SCAN", "program": "dft", "energy_above_hull_meV_per_atom": 12, "magnetic_order": "none"}, "notes_on_the_results": {"notes": ["In r²SCAN the crystal has no gap, so any laser would be in resonance.", "A separate calculation of its harmonic spectrum, by frozen waves, found no imaginary mode at its own wavevectors.", "The remaining notes are on the crystal's structure and ground state.", "Learned potentials relaxed some other structures of this formula and put them higher, and DFT didn't calculate them, so one may still be lower."]}, "run_times": {"this_property": ["r²SCAN DFPT Γ-point phonons with their ground state (10 atoms, 500 k-points): 14 min on 16 vCPUs (AMD EPYC)."]}}